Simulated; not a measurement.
{"formula": "BaCuBi", "space_group": "P6_3/mmc", "property": "electric field gradients and quadrupole couplings", "method": {"name": "r²SCAN+rVV10", "program": "dft", "known_error": "In our tests on 74 crystals, 83 quadrupole couplings of various elements lay typically 10% from the measured ones, and within 25% four times in five, though small ones can be far off."}, "notes": ["The gradients are for atoms at rest. Vzz is the tensor's principal value of largest size. A coupling is the size of eQVzz/h, for the isotope's tabulated quadrupole moment Q (Stone, IAEA, INDC(NDS)-0833, 2021, and for Bi arXiv:2503.19488). The gradients are calculated with harder PAW data than usual, which can change the gradients at elements other than Bi by about a tenth.", "Spin–orbit coupling is left out, which can move the gradients at and beside Bi. In our tests it moved some heavy elements' by next to nothing, and Bi's in Bi₂Se₃ by over half."], "caution": "Some of these results are doubtful; see the notes after them.", "values": {"sites": {"Ba": {"Vzz_1e21_V_per_m2": -2.6, "asymmetry": 0.0, "isotope": "137Ba", "quadrupole_coupling_size_MHz": 14.8, "highest_NQR_line_MHz": 7.41}, "Cu": {"Vzz_1e21_V_per_m2": 7.67, "asymmetry": 0.0, "isotope": "63Cu", "quadrupole_coupling_size_MHz": 40.8, "highest_NQR_line_MHz": 20.4}, "Bi": {"Vzz_1e21_V_per_m2": -24.8, "asymmetry": 0.0, "Vzz_axis": "along c", "isotope": "209Bi", "quadrupole_coupling_size_MHz": 254, "highest_NQR_line_MHz": 42.3}}}, "structure": {"cell": {"a": 4.691, "c": 9.525}, "sites": [["Ba", "2a", 0, 0, 0], ["Cu", "2c", "1/3", "2/3", 0.25], ["Bi", "2d", "1/3", "2/3", 0.75]], "relaxed_in": "r²SCAN+rVV10", "starting_structure": "a measured one from the Crystallography Open Database"}, "ground_state": {"method": "r²SCAN+rVV10", "program": "dft", "energy_above_hull_meV_per_atom": 62, "magnetic_order": "none"}, "notes_on_the_results": {"notes": ["By Löwdin's projections, Bi's p orbital along the axis of Vzz holds 1.40 electrons, and the two across it 1.30 each on average. These counts move charge from anions to cations, so they compare only between sites with like neighbours, and to about 0.03 electron. So small an imbalance says little about the gradient.", "At Ba and Cu, a coarser mesh of k-points may change the gradient by up to a quarter, or by 0.04 × 10²¹ V/m² where it is small.", "The remaining notes are on the crystal's structure and ground state.", "The ground state's bands, in r²SCAN+rVV10, touch or overlap only slightly, and that functional can close a real gap.", "Spin–orbit coupling takes the ground state's density of states at the Fermi level from 0.04 to 0.08 per eV per atom."]}, "run_times": {"this_property": ["r²SCAN+rVV10 single point with electric field gradients (6 atoms, 2,700 k-points, 800 eV cutoff): 23 s on 16 vCPUs (AMD EPYC).", "r²SCAN+rVV10 single point with electric field gradients (6 atoms, 1,372 k-points, 800 eV cutoff): 61 s on 4 vCPUs (AMD EPYC).", "r²SCAN+rVV10 single point (6 atoms, 726 k-points): 21 s on 4 vCPUs (AMD EPYC).", "Together these used 12 vCPU-minutes."]}}